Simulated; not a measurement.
{"formula": "FePt", "space_group": "Pmma", "property": "magnetocrystalline anisotropy and orbital moments", "method": {"name": "r²SCAN with spin–orbit coupling, in the projected form, by second variation, summed by tetrahedra", "program": "dft", "known_error": "On 20 ferromagnetic metals in our tests, given their measured structures and orders, it had the measured easy direction for 16 and the anisotropy constant within a factor of two for 10, but another order can reverse its sign. r²SCAN has no unique form for spins that can tilt. On 60 random magnets with small cells, in the DFT code but with smearing, older PAW data and coarser k-meshes, the spin–orbit part in its multicollinear form, which we trust less, differed from the projected form's by a median of 21%, and had the other sign for 6. In the projected form, second variation came within 10% of self-consistent runs for 56 of the 58 of those that had both."}, "notes": ["These values belong to the calculated collinear order, which may well not be the real one, and another order would have others.", "The anisotropy field is 2K/M, the magnetic hardness is √(K/μ₀M²), and the bound on the energy product is for a coercivity as large as that field.", "With so heavy an element, second variation can be a third off a self-consistent result.", "The remaining notes are on the crystal's structure and ground state.", "r²SCAN puts the magnetic metals Cr, Fe and Co too low in energy beside many of their compounds, so one that has been made can seem unstable, most of all where that element is among its competing phases.", "r²SCAN can give a metal moments that are too large, or that the real one lacks, and can choose the wrong order."], "caution": "The crystal's structure or ground state is in some doubt; see the notes after the results.", "values": {"anisotropy_constant_MJ_per_m3": 3.85, "anisotropy_energy_meV_per_magnetic_atom": 0.67, "easy_axis": "b", "hard_axis": "a", "direction_is_clear_of_the_k_point_error": true, "anisotropy_field_T": 6.4, "magnetic_hardness_parameter": 1.46, "bound_on_the_energy_product_kJ_per_m3": 454, "spin_magnetisation_T": 1.51, "orbital_moments_μB": {"spins along b": {"Fe": 0.077, "Pt": 0.097}, "spins along c": {"Fe": 0.091, "Pt": 0.09}}}, "measured": ["Measured on FePt (L1_0, P4/mmm): magnetic anisotropy constant 7 MJ/m³ (K1).", "Measured on FePt (face-centered tetragonal, P4/mmm): magnetic anisotropy constant 7 MJ/m³.", "Measured on FePt (L1_0, P4/mmm): magnetic anisotropy constant 7 MJ/m³ (uniaxial).", "Measured on FePt (L1_0, P4/mmm): saturation magnetisation 1.433 T.", "Measured on FePt (P4/mmm): saturation magnetisation 1.43 T (298 K)."], "structure": {"cell": {"a": 4.455, "b": 2.716, "c": 4.627}, "sites": [["Fe", "2e", 0.25, 0, 0.1864], ["Pt", "2f", 0.25, 0.5, 0.6902]], "relaxed_in": "r²SCAN", "starting_structure": "a calculated one from the Alexandria database"}, "ground_state": {"method": "r²SCAN", "program": "dft", "energy_above_hull_meV_per_atom": 41, "magnetic_order": "ferromagnetic", "kind_of_order_is_decided_in_this_method": null}, "notes_on_the_results": {"notes": ["Spin–orbit coupling is added to the collinear state by second variation. In r²SCAN the spin moments within atomic spheres are Fe 3.34, Pt 0.43 μB. The magnetic atoms are taken to be those of Fe.", "The easiest direction is b. Spins along c cost 0.67 meV per magnetic atom more, and along a, the hardest, 0.81. The barrier between the first two is K = 3.85 MJ/m³, to within about 0.14 from the k-points and how they are summed.", "In meV per magnetic atom, the energy along c less that along b is made of +0.60 from spin–orbit coupling in second variation with smearing, +0.05 from removing the smearing and +0.03 from the dipolar fields between the atoms (without a sample's shape). Half the change in each element's spin–orbit energy is Fe −0.10, Pt +0.56. That splits what two elements cause together equally between them, and would add up to the first part if second order were exact.", "Orbital moments are means over a site's atoms, projected on orthogonalised (Löwdin) atomic orbitals, in second variation, and positive where parallel to the atom's spin.", "The dipolar part is summed over the spin density of the run without spin–orbit coupling. It leaves out each atom's field on itself, taking an atom to be all the points that lie nearest to it.", "In its projected form, r²SCAN sees the spin density only along the direction that is being tested, so a tilt of the spins away from that direction has no exchange field.", "The finest k-mesh has 10,800 points. The directions' energies are summed on it by tetrahedra, which have no smearing but converge more slowly with the k-mesh. The density, the spin and orbital moments and the elements' shares have a Gaussian smearing of 0.1 eV. The PAW data and the cutoff, of 627 eV, are the defaults of the DFT code.", "The anisotropy is for 0 K, and includes the dipolar energy. We haven't tested the orbital moments against measurements. The anisotropy belongs to the distorted crystal, and can be quite different in space group Cmcm, with which the relaxation began.", "The remaining notes are on the crystal's structure and ground state.", "The crystal's relaxation began in space group Cmcm with 4 atoms in the primitive cell, and didn't keep that symmetry.", "The crystal lies 41 meV per atom above another structure of this formula, a measured one (COD 1540807) in space group P4/mmm.", "The magnetic order is undecided, since an order that lay near or below parallel spins in rougher runs has no final run on this structure.", "Whether the kind of magnetic order is decided isn't given."]}, "run_times": {"this_property": ["r²SCAN single point (8 atoms, 400 k-points, spin-polarised): 26 s on 8 vCPUs (Intel Xeon).", "NumPy and SciPy, dipolar sum over the spin density: 2 s on 8 vCPUs (Intel Xeon).", "r²SCAN single point with force-theorem magnetic anisotropy, continued from the converged state, 2 runs (8 atoms, 400 k-points, spin-polarised): 4.1 min (3,200-point k-mesh for the non-self-consistent bands) and 10 min (10,800-point k-mesh for the non-self-consistent bands) on 8 vCPUs (Intel Xeon).", "Together these used 2.0 vCPU-hours."]}}